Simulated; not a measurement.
{"formula": "SnTe", "space_group": "Fm-3m", "property": "the elastic constants, and the bulk, shear and Young's moduli", "method": {"name": "small strains, starting from the crystal as relaxed in rev-vdW-DF2", "program": "VASP 6.6.1", "run_in": "rev-vdW-DF2", "as_run": ["VASP strained the relaxed crystal, in rev-vdW-DF2."], "in_general": "The cell is strained slightly along each independent direction, its atoms are relaxed, and the elastic constants are read from the stresses, in the ground state's own method and magnetic order. The moduli are Hill's means for a dense polycrystal at 0 K. They say how a perfect crystal gives at first, and nothing of when it yields or breaks. Our DFT code, VASP or ABINIT gives the forces and stresses, and our own scripts fit the constants to them. Outside our DFT code they also relax the atoms, and they correct VASP's stress for its cutoff."}, "notes": ["VASP strained the relaxed crystal, in rev-vdW-DF2."], "caution": "Some of these results are doubtful; see the notes after them.", "values": {"bulk_modulus_in_GPa": 41, "shear_modulus_in_GPa": 29, "Young's_modulus_in_GPa": 70}, "structure": {"cell": {"a": 6.375}, "sites": [["Sn", "4a", 0, 0, 0], ["Te", "4b", 0.5, 0.5, 0.5]], "relaxed_in": "rev-vdW-DF2", "starting_structure": "a measured one from the Crystallography Open Database"}, "notes_on_the_results": {"notes": ["Elastic constants in GPa (atoms relaxed under strains of about 1%): C₁₁ = 123, C₁₂ = 0.6, C₄₄ = 16.2.", "A polycrystal, by Hill's mean: bulk modulus 41.5 GPa, shear modulus 28.6 GPa, Young's modulus 69.8 GPa, Poisson's ratio 0.22. The crystal is so anisotropic that the mean is only a rough guide, since Reuss's and Voigt's bounds put the shear modulus between 23.0 and 34.3 GPa."]}, "run_times": {"this_calculation": ["The learned potential PET-OMat, finite-difference Hessian to precondition DFT's relaxation, 2 runs (2 atoms): 1 s each on 4 vCPUs (AMD EPYC).", "VASP, rev-vdW-DF2 relaxation in a fixed cell for the elastic constants, 2 runs (2 atoms, 9×9×9 k-mesh, 1 step): 25 to 30 s each on 16 vCPUs (AMD EPYC).", "Together these used 15 vCPU-minutes."]}}